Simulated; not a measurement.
{"formula": "SrMg4Ge2", "space_group": "P4_2/mnm", "property": "relaxed structure and formation energy", "method": {"name": "r²SCAN", "program": "dft", "known_error": "On alloys and other crystals with few anions or none in our tests, it missed measured formation enthalpies by 0.05 eV per atom and volumes by 1.5% on average. Its competing phases and elements may have used any of our builds. Put on one zero, their energies agreed within 0.13 meV per atom in nine of ten, but about one magnetic run in fifty ended in another state."}, "notes": ["A learned potential took the relaxation's first steps, and DFT finished it. No distortion of lower symmetry was looked for, except any that an order of spins or orbitals brings, so the crystal may be unstable against one.", "The hull is built from a list of measured and predicted phases of these elements, in the same method. Most of those were relaxed by a learned potential and then loosely by DFT, which in a few left the potential's cell as it was.", "The states at the Fermi level are averaged over about 0.1 eV.", "The formation energy is relative to fcc Sr (ferromagnetic in r²SCAN, unlike the real metal; the moments lower that metal by about 8 meV per Sr atom), hcp Mg and diamond Ge.", "Our list of phases has no other structure of this formula, so none was compared."], "structure": {"cell": {"a": 8.601, "c": 4.348}, "sites": [["Sr", "2a", 0, 0, 0], ["Mg", "8i", 0.1635, 0.588, 0], ["Ge", "4f", 0.2862, 0.2862, 0]], "relaxed_in": "r²SCAN", "before_relaxation": {"source": "a calculated one from the Alexandria database", "space_group": "P4_2/mnm", "cell": {"a": 8.638, "c": 4.385}, "sites": [["Sr", "2a", 0, 0, 0], ["Mg", "8i", 0.1631, 0.5884, 0], ["Ge", "4f", 0.2871, 0.2871, 0]]}}, "values": {"formation_energy_eV_per_atom": -0.391, "energy_above_hull_meV_per_atom": 34, "cohesive_energy_eV_per_atom": 2.73, "band_gap_eV": 0.0, "states_at_fermi_level_per_eV_per_atom": 0.33, "unenhanced_sommerfeld_coefficient_mJ_per_K2_per_mol_of_atoms": 0.78, "density_g_per_cm3": 3.41, "volume_Å3_per_atom": 22.97, "magnetic_order": "none", "dimensions_of_bonding": 3, "is_polar": false, "nearest_neighbours_Å": {"Mg–Ge": 2.8, "Sr–Ge": 3.39}, "neighbours": {"Sr": "6 Ge (4 at 3.39 and 2 at 3.48 Å) and 12 Mg (8 at 3.70 and 4 at 3.81 Å)", "Mg": "3 Ge at 2.80 Å, 6 Mg (1 at 3.02, 4 at 3.13 and 1 at 3.19 Å) and 3 Sr (2 at 3.70 and 1 at 3.81 Å)", "Ge": "6 Mg at 2.80 Å and 3 Sr (2 at 3.39 and 1 at 3.48 Å)"}, "lowest_mixture_of_other_formulas": [{"formula": "Mg2Ge", "space_group": "Fm-3m", "share_of_atoms": 0.429, "formation_energy_eV_per_atom": -0.351, "structure_is_from": "the Materials Project"}, {"formula": "SrMgGe", "space_group": "P4/nmm", "share_of_atoms": 0.429, "formation_energy_eV_per_atom": -0.64, "structure_is_by_analogy": true}, {"formula": "Mg", "share_of_atoms": 0.143}], "energy_above_that_mixture_meV_per_atom": 34}, "notes_on_the_results": {"notes": ["The relaxed crystal is itself among the listed phases, one from Alexandria.", "No moments survive from a start with parallel spins."]}, "run_times": {"relaxation_and_ground_state": ["The learned potential PET-MAD, first guess at the structure, which DFT may not use (14 atoms): 14 s on 4 vCPUs (AMD EPYC).", "r²SCAN single point, 4 runs (14 atoms): from 16 s (108 k-points, light settings) to 27 s (32 k-points, spin-polarised) on 4 vCPUs (AMD EPYC), summing to 85 s.", "r²SCAN relaxation (14 atoms, 108 k-points, 5 steps): 11 s on 16 vCPUs (AMD EPYC).", "r²SCAN single point with band energies (14 atoms, 160 k-points, bands at 93 k-points): 13 s on 16 vCPUs (AMD EPYC).", "Together these used 13 vCPU-minutes."]}}